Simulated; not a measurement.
{"formula": "K2PdSe10", "space_group": "Pbam", "property": "relaxed structure and ground state", "method": {"name": "BEEF-vdW", "program": "VASP 6.6.1", "in_general": "The crystal is relaxed with density functional theory in VASP, a plane-wave PAW code, using BEEF-vdW, a nonlocal van der Waals functional that was trained on molecules, solids and surfaces, with spin. DFT starts from a learned potential's guess (PET-MAD or PET-OMat) where that lies near the starting structure, and from the starting structure too where the guess goes far. A few collinear magnetic orders are tried wherever a moment survives, and the relaxation keeps the starting symmetry unless such an order lowers it. All this is at 0 K, for perfectly ordered crystals, without zero-point energy, spin–orbit coupling or a Hubbard U. VASP gives the energies, forces and stresses, and our own optimiser moves the atoms and the cell, with the stress corrected for the finite cutoff."}, "structure": {"cell": {"a": 8.645, "b": 17.009, "c": 11.426}, "sites": [["K", "4g", 0.2238, 0.1187, 0], ["K", "4h", 0.2549, 0.3874, 0.5], ["Pd", "4e", 0, 0, 0.2507], ["Se", "4g", 0.149, 0.4032, 0], ["Se", "4h", 0.1862, 0.1761, 0.5], ["Se", "8i", 0.0312, 0.8549, 0.2292], ["Se", "8i", 0.1564, 0.6469, 0.3324], ["Se", "8i", 0.2114, 0.3236, 0.1666], ["Se", "8i", 0.2136, 0.5155, 0.2712]], "relaxed_in": "BEEF-vdW", "starting_structure": "a measured one from the Crystallography Open Database", "before_relaxation": {"space_group": "Pbam", "cell": {"a": 8.293, "b": 16.432, "c": 10.987}, "sites": [["K", "4g", 0.2224, 0.1256, 0], ["K", "4h", 0.2329, 0.3881, 0.5], ["Pd", "4e", 0, 0, 0.2515], ["Se", "4g", 0.1464, 0.4106, 0], ["Se", "4h", 0.1729, 0.1763, 0.5], ["Se", "8i", 0.0353, 0.8535, 0.2322], ["Se", "8i", 0.1555, 0.6524, 0.3329], ["Se", "8i", 0.1992, 0.3249, 0.1666], ["Se", "8i", 0.2083, 0.5175, 0.2692]]}}, "values": {"volume_Å3_per_atom": 32.31, "density_g_per_cm3": 3.85, "formation_energy_eV_per_atom": -0.4, "band_gap_eV": 0.93, "least_direct_gap_eV": 0.93, "magnetic_order": "none"}, "measured": ["The calculation began from the structure of COD 8107492 (Kim, Zeitschrift für Kristallographie - New Crystal Structures, 2023, doi:10.1515/ncrs-2023-0081)."], "notes_on_the_results": {"notes": ["Relaxed K₂PdSe₁₀: space group Pbam, 52 atoms in the primitive cell, 32.31 Å³ per atom, 3.85 g/cm³", "Neighbours: K1 has 10 Se at 3.45 to 3.97 Å [2 more Se at 4.73 Å]. K2 has 10 Se at 3.42 to 4.08 Å and 2 Pd at 4.03 Å [2 more Se at 4.58 Å]. Pd has 4 Se at 2.50 Å [PdSe₄ square]. Se1, Se2, Se4 and Se5 have 2 Se at 2.39 to 2.40 Å (105 to 109° apart) and 2 K at 3.64 to 4.08 Å. Se3 and Se6 have 1 Se at 2.39 to 2.40 Å, 1 Pd at 2.50 Å (Se–Se–Pd 109 to 110°) and 2 K at 3.42 to 3.65 Å.", "DFT ends in this structure both from the starting structure and from a learned potential's guess.", "Formation energy: −0.400 eV per atom, from bcc K (space group Im-3m), fcc Pd (space group Fm-3m, ferromagnetic in BEEF-vdW, unlike the real metal) and trigonal Se (space group P3_121).", "Magnetism: no moments survive from a start with parallel spins.", "Band gap (BEEF-vdW): 0.93 eV, direct, at Γ."]}, "run_times": {"this_calculation": ["The learned potential PET-MAD, first guess at the structure, which DFT may not use (52 atoms): 24 s on 4 vCPUs (AMD EPYC).", "VASP, BEEF-vdW single point, 5 runs (52 atoms): from 6.2 min (4 k-points, spin-polarised, light settings) to 32 min (32 k-points) on 32 vCPUs, summing to 91 min.", "The learned potential PET-OMat, finite-difference Hessian to precondition DFT's relaxation, 2 runs (52 atoms): 18 to 20 s each on 4 vCPUs (AMD EPYC).", "VASP, BEEF-vdW relaxation, 2 runs (52 atoms): 29 min (8 k-points, 4 steps) and 33 min (4 k-points, 7 steps) on 32 vCPUs.", "VASP, BEEF-vdW single point with band energies (52 atoms, 18 k-points, bands at 40 k-points): 45 min on 32 vCPUs (AMD EPYC).", "Together these used 106 vCPU-hours."]}}